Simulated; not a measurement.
{"formula": "NbWSe5", "space_group": "P2_1/m", "property": "band gap", "method": {"name": "HSE06, without phonons or spin–orbit coupling, but for the values that name the coupling", "program": "dft", "known_error": "In our tests HSE06 closed several narrow gaps, of up to 0.3 eV, and an optical one of 0.75 eV. A zero can also be false where the real crystal has a lower symmetry."}, "notes": ["The calculation keeps the crystal's symmetry, so it could miss a gap that needs orbitals or charges to order, or atoms to pair."], "values": {"band_gap_eV": 0.0, "band_gap_with_spin_orbit_eV": 0.0}, "structure": {"cell": {"a": 9.475, "b": 3.441, "c": 10.24, "beta": 112.61}, "sites": [["Nb", "2e", 0.2161, 0.25, 0.135], ["W", "2e", 0.9623, 0.25, 0.5898], ["Se", "2e", 0.2455, 0.25, 0.4106], ["Se", "2e", 0.5566, 0.25, 0.7434], ["Se", "2e", 0.6625, 0.25, 0.9899], ["Se", "2e", 0.8249, 0.25, 0.3262], ["Se", "2e", 0.9927, 0.25, 0.8623]], "relaxed_in": "r²SCAN+rVV10", "starting_structure": "a guess, made by putting other elements into another crystal's structure, and relaxing or resizing it with learned potentials"}, "ground_state": {"method": "r²SCAN+rVV10", "program": "dft", "energy_above_hull_meV_per_atom": 62, "band_gap_eV": 0.0, "band_gap_with_spin_orbit_eV": 0.0, "magnetic_order": "none"}, "notes_on_the_results": {"notes": ["When HSE06 is made self-consistent with spin–orbit coupling, there is still no gap."]}, "run_times": {"this_property": ["HSE06 single point with band energies (14 atoms, 70 k-points, bands at 10 k-points): 70 s on 16 vCPUs (Intel Xeon).", "HSE06 single point (14 atoms, 70 k-points): 48 s on 16 vCPUs (Intel Xeon).", "r²SCAN+SOC single point with band energies (14 atoms, 90 k-points, with a search for the band edges over many further k-points): 61 s on 16 vCPUs (Intel Xeon).", "HSE06+SOC single point with band energies (14 atoms, 70 k-points, bands at 2 k-points): 7.1 min on 16 vCPUs (AMD EPYC).", "r²SCAN single point (14 atoms, 40 k-points): 11 s on 4 vCPUs (Intel Xeon).", "r²SCAN single point (14 atoms, 280 k-points): 16 s on 16 vCPUs (Intel Xeon).", "r²SCAN single point with band energies (14 atoms, 144 k-points, bands at 223 k-points): 33 s on 16 vCPUs (Intel Xeon).", "Together these used 2.9 vCPU-hours."]}}